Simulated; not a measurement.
{"formula": "SrLaCu2AmO6", "space_group": "I4mm", "property": "magnetic ground state among collinear orders", "method": {"name": "r²SCAN", "program": "dft", "known_error": "On compounds of Ce, Yb and the actinides in our tests, it told rightly whether a magnet has a net moment or is an antiferromagnet in 29 of 41, and gave moments to 30 of 43 that have no magnetic order."}, "notes": ["The moments are spins alone, and a site's is that within a sphere whose radius is about 0.4 of its atom's shortest bond.", "A label such as Cu1 counts that element's sites, in the structure's order.", "The values with spin–orbit coupling rest on a further run, with no atom moved and the spins started along c. All the others leave it out.", "Nearly all the compounds of Am from which the hull is built are copies of like elements' compounds, so a missing competing phase is likelier than usual.", "r²SCAN binds monovalent Cu in oxides too weakly against divalent Cu and the metal, by about 0.1 eV for each Cu atom in our test against measurement. So it makes Cu₂O unstable against CuO and Cu, though the real one is stable.", "A partly filled 5f shell has several states in r²SCAN, and a calculation can end in one that is up to 0.1 eV per atom above the lowest, with another gap and another ranking of the magnetic orders. In our tests against measurement, r²SCAN bound trivalent americium too weakly, by about 0.8 eV for each Am atom, and tetravalent by 0.4. So it can make americium divalent where it really isn't.", "The moments on americium are the spins alone, without the orbital moment. In trivalent americium, the usual kind, the orbital moment cancels the spin, so americium may really have no moment.", "The fillings of the 5f orbitals in these states weren't compared, so some of the difference between them may not be a coupling of the spins.", "r²SCAN puts the filled 5f levels of americium too high and the empty ones too low, so the real gap may be much wider than r²SCAN's, as it was by 1.5 to 2 eV in our tests of three dioxides.", "With spin–orbit coupling a gap in r²SCAN is usually too narrow, so it needn't be nearer the real one than the gap without."], "caution": "Some of these results are doubtful; see the notes after them.", "values": {"magnetic_order": "antiferromagnetic", "kind_of_order_is_decided_in_this_method": true, "net_moment_μB_per_formula_unit": 0.0, "site_moments_μB": {"Cu1": [0.48, -0.48], "Cu2": [0.46, -0.46], "Am": [5.41, -5.41]}, "with_spin_orbit": {"sizes_of_spin_moments_μB": {"Cu": 0.44, "Am": 5.18}}, "without_it_on_the_same_k_points": {"sizes_of_spin_moments_μB": {"Cu": 0.47, "Am": 5.41}}, "list_of_orders": [{"order": "the ground state's order (spins opposed in half of the Am–Cu2 pairs at 3.19 Å, half of the Am–Cu1 pairs at 3.19 Å, none of the Cu1–Cu2 pairs at 3.36 Å, all of the Cu1–Cu1 pairs at 3.83 Å, all of the Cu2–Cu2 pairs at 3.83 Å and all of the Am–Am pairs at 3.83 Å)", "energy_meV_per_magnetic_atom": -109}, {"order": "spins opposed in half of the Am–Cu2 pairs at 3.19 Å, half of the Am–Cu1 pairs at 3.19 Å, all of the Cu1–Cu2 pairs at 3.36 Å, all of the Cu1–Cu1 pairs at 3.83 Å, all of the Cu2–Cu2 pairs at 3.83 Å and all of the Am–Am pairs at 3.83 Å", "energy_meV_per_magnetic_atom": -106}, {"order": "parallel spins (0.2 μB on only half of the Cu)", "energy_meV_per_magnetic_atom": 0}]}, "structure": {"cell": {"a": 3.833, "c": 19.688}, "sites": [["Sr", "2a", 0, 0, 0], ["La", "2a", 0, 0, 0.3601], ["Cu", "2a", 0, 0, 0.5913], ["Cu", "2a", 0, 0, 0.7639], ["Am", "2a", 0, 0, 0.1778], ["O", "2a", 0, 0, 0.4729], ["O", "2a", 0, 0, 0.8763], ["O", "4b", 0, 0.5, 0.1025], ["O", "4b", 0, 0.5, 0.2571]], "relaxed_in": "r²SCAN", "starting_structure": "a guess, made by putting other elements into another crystal's structure, with its cell estimated from like compounds, by learned potentials and a fit to DFT's volumes"}, "ground_state": {"method": "r²SCAN", "program": "dft", "energy_above_hull_meV_per_atom": 56}, "notes_on_the_results": {"notes": ["By their coarse meshes of k-points, the list's energies can be several meV off.", "Spins are opposed in all of the Am–Am pairs at 3.83 Å and in none at 5.42 Å. The spins form alternating (110) layers, 2.7 Å apart. The pairs that O bridges at over 140° are Cu–O–Cu at 3.83 Å (167 to 172°), all opposed.", "This is the lowest state found from 15 collinear starts. The list's distances and energies, per Am, are from rougher runs with fewer k-points, on the structure relaxed from parallel spins. With the two compared states relaxed and with the full k-points, this state lies 119 meV per Am below parallel spins. The list leaves out further states, from +0.3 up."]}}